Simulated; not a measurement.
{"formula": "TaNb14W", "space_group": "Cmmm", "property": "electric field gradients and quadrupole couplings", "method": {"name": "r²SCAN", "program": "dft", "known_error": "In our tests on 74 crystals, 83 quadrupole couplings of various elements lay typically 10% from the measured ones, and within 25% four times in five, though small ones can be far off."}, "notes": ["Spin–orbit coupling is left out, which can move the gradients at and beside Ta and W. In our tests it moved some heavy elements' by next to nothing, and Bi's in Bi₂Se₃ by over half."], "caution": "Some of these results are doubtful; see the notes after them.", "values": {"sites": null}, "structure": {"cell": {"a": 6.581, "b": 9.306, "c": 9.333}, "sites": [["Ta", "2a", 0, 0, 0], ["Nb", "2c", 0.5, 0, 0.5], ["Nb", "2d", 0, 0, 0.5], ["Nb", "4e", 0.25, 0.25, 0], ["Nb", "4f", 0.25, 0.25, 0.5], ["Nb", "8n", 0, 0.2484, 0.2486], ["Nb", "8o", 0.2541, 0, 0.2459], ["W", "2b", 0.5, 0, 0]], "relaxed_in": "r²SCAN", "starting_structure": "a calculated one from the Alexandria database"}, "ground_state": {"method": "r²SCAN", "program": "dft", "energy_above_hull_meV_per_atom": 12, "magnetic_order": "none"}, "notes_on_the_results": {"notes": ["The gradients are for atoms at rest. Vzz is the tensor's principal value of largest size, in 10²¹ V/m², and η its asymmetry. C_Q is the size of eQVzz/h, for ⁹³Nb, which has spin 9/2 and Q = −320 mb (Stone, IAEA, INDC(NDS)-0833, 2021). A site's number counts its element's sites in the structure's order. None is given as a value, since a gradient at Nb didn't settle.", "At Nb1, Vzz = −1.19 along c and η = 0.08, so ⁹³Nb has C_Q = 9.21 MHz and its highest NQR line at 1.53 MHz. A coarser mesh of k-points changes it by 15%.", "At Nb2, Vzz = −1.06 along c and η = 0.78, so ⁹³Nb has C_Q = 8.22 MHz and its highest NQR line at 1.30 MHz. A coarser mesh of k-points changes it by 14%.", "At Nb3, Vzz = −4.09 towards a neighbouring W and η = 0.54, so ⁹³Nb has C_Q = 31.6 MHz and its highest NQR line at 5.14 MHz.", "At Nb4, Vzz = +0.90 at 27° to its shortest bond (to Nb) and η = 0.85, so ⁹³Nb has C_Q = 6.97 MHz and its highest NQR line at 1.09 MHz. A coarser mesh of k-points changes it by 16%.", "The gradient at Nb5 didn't settle, since its Vzz of about −0.21 changes by 0.09 on a coarser mesh of k-points.", "At Nb6, Vzz = −2.05 along its bonds to Nb and W and η = 0.38, so ⁹³Nb has C_Q = 15.8 MHz and its highest NQR line at 2.61 MHz.", "By Löwdin's projections, Nb1's d orbitals hold 4.36 electrons, and dxy + dx²−y² − (dxz + dyz)/2 − dz² is +0.01, with z along the axis of Vzz; Nb3's d orbitals hold 4.35 electrons, and dxy + dx²−y² − (dxz + dyz)/2 − dz² is +0.03, with z along the axis of Vzz; Nb6's d orbitals hold 4.35 electrons, and dxy + dx²−y² − (dxz + dyz)/2 − dz² is +0.02, with z along the axis of Vzz. These counts move charge from anions to cations, so they compare only between sites with like neighbours, and to about 0.03 electron. A positive imbalance makes Vzz more positive, but uneven p orbitals, which aren't counted, often outweigh it.", "Vzz at other sites: Ta +2.52, W −2.63.", "At another element's site that isn't called unsure, a coarser mesh of k-points may change the gradient by up to a quarter, or by 0.04 × 10²¹ V/m² where it is small."]}, "run_times": {"this_property": ["r²SCAN single point with electric field gradients, 2 runs (16 atoms): 12 s (360 k-points) and 24 s (847 k-points) on 16 vCPUs (AMD EPYC).", "r²SCAN single point (16 atoms, 800 k-points): 42 s on 16 vCPUs (AMD EPYC).", "Together these used 21 vCPU-minutes."]}}